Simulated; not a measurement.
{"series": "Films of CaNi2Si2 (space group I4/mmm) with diffuse faces", "what_changes": "the face and the current's direction", "about": "These values are gathered from the members' own records, and the series may have further members that aren't given here. A pair of members is compared in the methods that have both. The methods disagree on it if two put it in opposite orders, each by more than any stated margin, and it's otherwise too close to tell if one is within that margin. Signs are counted likewise. A percentage is null where the mean size is within the margin. Agreement between methods doesn't show that they're right.", "quantities": [{"quantity": "the resistivity at 10 nm and 295 K, in µΩ cm", "methods_and_checks": ["Plane-wave PAW DFT, on perfect crystals, each at its functional's own 0 K lattice. Each film or square line is a flawless single crystal at 295 K, with the bulk's bands, and with walls that are assumed to scatter every electron diffusely. Grain boundaries, liners, surface states and confinement are left out, so the narrowest widths only show that model's limit. It's solved in the relaxation-time approximation, in which each state takes the transport time of the nearest patch of the Fermi surface in the bulk's full Boltzmann solution for scattering by phonons. A mean is over 192 evenly spread orientations, as for long grains in series. This model passed its lab check on elemental metals' films. With diffuse faces the main method differed from 16 measured rises in resistivity of thin single-crystal films, of 6 elemental metals and nearly all from one laboratory, by 39% on average (12 too low), where our limit for passing is 50%, and gave about half of the one magnet's. It differed from 12 less certain values by a factor of 1.5 on average. An earlier study of this model missed a stricter limit on more films. Lines are unchecked. No compound has a firm check. The indices count a conventional cell whose a, b and c are 3.96, 3.96 and 9.65 Å."], "members": [{"member": "(001), with the current along [100]", "r²SCAN": 17.0, "PBEsol": 16.2, "RPBE": 18.0}, {"member": "(001), with the current at right angles to [100]", "r²SCAN": 17.0, "PBEsol": 16.2, "RPBE": 18.0}, {"member": "(100), with the current along [010]", "r²SCAN": 18.4, "PBEsol": 17.7, "RPBE": 19.4}, {"member": "(100), with the current at right angles to [010]", "r²SCAN": 16.0, "PBEsol": 15.4, "RPBE": 16.7}, {"member": "(110), with the current along [1-11]", "r²SCAN": 16.1, "PBEsol": 15.5, "RPBE": 16.8}, {"member": "(110), with the current at right angles to [1-11]", "r²SCAN": 16.8, "PBEsol": 16.2, "RPBE": 17.7}, {"member": "(101), with the current along [010]", "r²SCAN": 18.3, "PBEsol": 17.6, "RPBE": 19.3}, {"member": "(101), with the current at right angles to [010]", "r²SCAN": 17.3, "PBEsol": 16.6, "RPBE": 17.9}, {"member": "(111), with the current along [1-10]", "r²SCAN": 17.3, "PBEsol": 16.6, "RPBE": 18.3}, {"member": "(111), with the current at right angles to [1-10]", "r²SCAN": 17.0, "PBEsol": 16.3, "RPBE": 17.6}], "agreement": {"margin": 0.2, "all methods": {"on_each_member's_sign": {"agree": 10, "disagree": 0}, "on_each_pair's_order": {"agree": 33, "disagree": 0, "too_close_to_tell": 12}}, "PBEsol against r²SCAN": {"on_each_member's_sign": {"agree": 10, "disagree": 0}, "on_each_pair's_order": {"agree": 36, "disagree": 0, "too_close_to_tell": 9}, "mean_difference": -0.69, "mean_absolute_difference_as_percent_of_the_mean_size": 4.0, "mean_absolute_difference_in_changes_between_members_as_percent_of_their_mean_size": 9.2}, "RPBE against r²SCAN": {"on_each_member's_sign": {"agree": 10, "disagree": 0}, "on_each_pair's_order": {"agree": 33, "disagree": 0, "too_close_to_tell": 12}, "mean_difference": 0.85, "mean_absolute_difference_as_percent_of_the_mean_size": 5.0, "mean_absolute_difference_in_changes_between_members_as_percent_of_their_mean_size": 22.0}}}]}